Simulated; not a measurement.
{"property": "XPS core-level shifts at a defect", "host": "hafnon, HfSiO₄", "formula": "HfSiO4", "space_group": "I4_1/amd", "defect": "La on a site of Hf next to an interstitial H", "symbol": "La_Hf–H_i(0)", "charge": 0, "series": ["Core-level shifts of the host's atoms around a guest on a site of Hf next to an interstitial H in hafnon, HfSiO₄"], "method": "Every value is calculated by DFT, and not measured, in the plane-wave PAW program VASP 6.6.1. The cell has 180 sites, on a lattice from r²SCAN in our DFT code, with one mean-value k-point, a cutoff of 410 eV and the PAW files H, Hf_sv_GW, La, O and Si_GW. The start is the lowest state of this charge in an earlier search of many sites, shapes and spins, in r²SCAN and HSE06. Its relaxation is in the meta-GGA r²SCAN, as a closed shell. That state's bonds, charges and core levels are used to choose at most three atoms, within 5.5 Å of the defect. On that structure, r²SCAN, the screened hybrid HSE06 and the GGA PBEsol give each one's binding energy as the difference of two total energies (ΔSCF), without and with a whole core hole. Its electron leaves the cell, the valence electrons relax, and the atoms and the other core electrons are held. The hole has no spin, and there is no spin–orbit coupling. Such an energy holds a constant of the PAW file, so only its shift is given, from a reference in the same supercell. Our own code aligns each cell with the perfect one by its far atoms' core levels, and takes out the potential of a charged defect's images, as Kumagai and Oba's point charges (Phys. Rev. B 89, 195205) in the crystal's calculated static permittivity. Bader charges are from critic2, with the smooth valence density summed in the whole density's basins, so they can differ from all-electron ones. The warm-ups start from neutral atoms' density, which in a charged cell draws a harmless warning from VASP's mixer (BRMIX).", "definitions": "A positive shift is to a higher binding energy. It's that between two peaks of one sample, with one Fermi level, in the limit of few defects. A defect that moves the Fermi level also moves all the peaks together, which isn't counted. A charged defect's own potential is counted, with no screening by free carriers or by a nearby defect of the other sign. The initial-state part is from the Kohn–Sham core level in the ground state, and the screening part is the rest, which is negative where the electrons screen the hole better than at the reference. The final state is the one that an SCF with a closed shell reached, and there are no satellites, widths or intensities. Few atoms lie beside a dilute defect, so a shift doesn't show that its peak could be seen. A small v is a vacancy.", "lab_check": "This method missed its lab check, whose mark was a mean miss of 25%. On 36 shifts of a host's atom with one or two known bonds changed, r²SCAN's mean miss was 0.63 eV, or 56% of the measured shifts' mean size (59% in HSE06 and 52% in PBEsol). Of the 34 that were measured at 0.3 eV or more, it gave 33 the right sign and 1 almost no shift, but it gave the smaller shift of Si–H in silicon the wrong sign. All are lines of O, C, Si, Ge or As, so no metal's line was checked, and none was measured at a lone defect in a bulk crystal. They are of the same bond at a surface, at an interface or in a film, where its strain, screening and charge differ. Our shift was too large in 13 of the 14 where our defect was charged (mostly O–H), and too small in 15 of the 22 where it was neutral. On 6 shifts between two forms of a guest, mostly in heavily doped or implanted samples, r²SCAN's mean miss was 2.55 eV (89%), with every sign right. Most of that miss is from two shifts in SiO₂ between forms of opposite charge, which it made about 2.5 times too large.", "known_error": "In our tests in r²SCAN, a cell about twice as large moved 35 shifts at 16 charged defects by a mean 0.02 eV (1.5% of their mean size) and at most 0.08, and 12 shifts at 6 neutral ones by a mean 0.04 eV (6%) and at most 0.15, at a deep defect in silicon. A cutoff of 600 eV with harder PAW files for the light elements moved 20 shifts by a mean 0.01 eV (0.7%). Like atoms' core levels in the perfect cells differ by up to 0.04 eV, and mostly by under 0.01, so a shift of under 0.1 eV means little. Searching 61 defects again, with three times the random moves, found a lower state at 7 of their 183 stable charges (4%).", "notes": ["H has no core level.", "La's own line isn't given, as charge that falls into its 4f shell splits that line.", "In our tests on a few gas molecules, the frozen core of this PAW file for Si made Si 2p shifts about 10% larger than all-electron ΔSCF's in PySCF with bonds to F or Cl, and about 20% with bonds to O."], "lines": [{"line": "O 1s", "atom": "O3", "which": "an O that is bonded to H, and is on or near a site of its own, 1.0 Å from the nearest part of the defect", "neighbours_in_r²SCAN": "1 H at 1.00 Å, 1 Si at 1.70 Å, 1 Hf at 2.35 Å and 1 La at 2.58 Å", "Bader_charge_in_r²SCAN_e": -1.49, "against": "the line of O in the perfect crystal", "shift_eV": {"r²SCAN": 2.32, "HSE06": 2.35, "PBEsol": 2.15}, "agreement_between_methods": "The three methods agree on the sign. They span 0.20 eV, or 9% of their mean size.", "parts_in_r²SCAN_eV": {"initial_state": 1.82, "screening": 0.5}, "alignment_and_images_included_in_r²SCAN_eV": 0.1, "reference_sites_in_r²SCAN": [{"neighbours": "1 Si at 1.62 Å and 2 Hf at 2.12 to 2.26 Å", "Bader_charge_e": -1.48}]}, {"line": "O 1s", "atom": "O6", "which": "of the O at and around the defect, the one with the largest negative initial-state shift, which is on or near a site of its own, 2.3 Å from the nearest part of the defect", "neighbours_in_r²SCAN": "1 Si at 1.60 Å, 1 Hf at 2.15 Å and 1 La at 2.29 Å", "Bader_charge_in_r²SCAN_e": -1.49, "against": "the line of O in the perfect crystal", "shift_eV": {"r²SCAN": -0.44, "HSE06": -0.45, "PBEsol": -0.42}, "agreement_between_methods": "The three methods agree on the sign. They span 0.03 eV, or 7% of their mean size.", "parts_in_r²SCAN_eV": {"initial_state": -0.51, "screening": 0.07}, "alignment_and_images_included_in_r²SCAN_eV": 0.1, "reference_sites_in_r²SCAN": [{"neighbours": "1 Si at 1.62 Å and 2 Hf at 2.12 to 2.26 Å", "Bader_charge_e": -1.48}]}, {"line": "Si 2p", "atom": "Si5", "which": "of the Si at and around the defect, the one with the largest initial-state shift, which is on or near a site of its own, 2.2 Å from the nearest part of the defect", "neighbours_in_r²SCAN": "4 O at 1.58 to 1.70 Å", "Bader_charge_in_r²SCAN_e": 3.19, "against": "the line of Si in the perfect crystal", "shift_eV": {"r²SCAN": 0.45, "HSE06": 0.47, "PBEsol": 0.42}, "agreement_between_methods": "The three methods agree on the sign. They span 0.05 eV, or 11% of their mean size.", "parts_in_r²SCAN_eV": {"initial_state": 0.4, "screening": 0.05}, "alignment_and_images_included_in_r²SCAN_eV": 0.1, "reference_sites_in_r²SCAN": [{"neighbours": "4 O at 1.62 Å", "Bader_charge_e": 3.19}]}], "structure_in_r²SCAN": {"shape": "One H lies between the sites, with 1 O at 1.00 Å. One La lies on an 8-fold site of Hf, with 8 O at 2.29 to 2.58 Å. Those two atoms are 3.01 Å apart.", "largest_force_eV_per_Å": 0.03, "triplet_above_the_closed_shell_at_this_structure_and_k_point_eV": 6.04, "nearest_and_most_shifted_atoms": {"columns": "atom, x, y and z (Å from the defect's middle), Bader charge (e), and initial-state shift (eV; O 1s and Si 2p) from its own site in the perfect crystal, or for one of the defect's own atoms from its reference", "rows": ["H1 -0.693 -0.667 1.157 +0.68 –", "La2 0.693 0.668 -1.156 +2.22 –", "O3 -0.578 0.318 1.063 -1.49 +1.82", "O4 -0.547 -2.498 1.443 -1.50 +0.35", "Si5 0.807 0.637 2.001 +3.19 +0.40", "O6 2.961 0.675 -1.488 -1.49 -0.51", "O7 0.619 2.926 -0.725 -1.50 -0.46", "O8 0.711 -1.608 -0.748 -1.50 -0.44", "O9 -2.709 -0.569 2.289 -1.49 +0.05", "O10 -1.625 0.658 -1.433 -1.49 -0.38", "O11 -2.647 -1.409 -0.021 -1.48 +0.13", "O12 0.786 -0.579 3.047 -1.48 +0.17", "O13 0.658 1.961 -3.213 -1.50 -0.31", "O14 0.663 -0.629 -3.213 -1.50 -0.31", "O15 1.987 0.698 0.946 -1.51 -0.02", "Si16 0.683 -2.743 0.382 +3.18 -0.09"]}, "primitive_cell_Å": ["3.2906 3.2906 2.9854", "-3.2906 -3.2906 2.9854", "3.2906 -3.2906 -2.9854"], "supercell_matrix": [[3, 1, 1], [-1, 0, 2], [-2, -3, -2]], "nearest_image_Å": 13.7}, "run_times": ["r²SCAN relaxation in VASP, with core levels and a triplet's single point (181 atoms): 1,939 s on 16 vCPUs (AMD EPYC).", "r²SCAN relaxation of the perfect cell in VASP, with core levels (180 atoms): 632 s on 16 vCPUs (AMD EPYC).", "r²SCAN single point in VASP, and its Bader charges in critic2, 2 runs (180 to 181 atoms): 389 to 513 s each on 16 vCPUs (Intel Xeon).", "r²SCAN single points without a core hole and with each, in VASP, from a semilocal warm-up, 3 runs (180 to 181 atoms): 957 to 1,704 s each on 16 vCPUs (AMD EPYC).", "HSE06 single point without a core hole, in VASP, from a semilocal warm-up, 2 runs (180 to 181 atoms): 2,858 to 3,287 s each on 16 vCPUs (AMD EPYC).", "HSE06 single point with a core hole, in VASP, from a semilocal warm-up, 5 runs (180 to 181 atoms): 2,060 to 2,970 s each on 16 vCPUs (AMD EPYC, Intel Xeon).", "PBEsol single points without a core hole and with each, in VASP, from a semilocal warm-up, 3 runs (180 to 181 atoms): 499 to 1,134 s each on 16 vCPUs (AMD EPYC).", "PBEsol single point without a core hole, in VASP, from a semilocal warm-up (180 atoms): 259 s on 16 vCPUs (AMD EPYC)."]}